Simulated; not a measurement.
{"formula": "MgGa2GeN4", "space_group": "I-42m", "property": "surface energy and band edges", "of": {"face": "(1 0 1)", "terminations": ["Mg, with N at 0.58 Å beneath it as cut", "N, with Ga at 0.44 Å beneath it as cut"]}, "method": {"name": "r²SCAN on a slab", "program": "dft"}, "notes": ["The cut breaks 8.8 Ga–N (1.96 Å) and 8.8 Mg–N (2.06 Å) bonds per nm², for the two new faces together.", "The slab's two sides differ, so its energy and stress are their means, and any pair of numbers is in the order of the terminations.", "The slab is bare and stoichiometric. A learned potential (PET-OMat) chose its cut.", "The remaining notes are on the crystal's structure and ground state.", "The gap in r²SCAN is typically 20 to 30% too narrow, by our tests."], "caution": "Some of these results are doubtful; see the notes after them.", "structure": {"cell": {"a": 4.574, "c": 8.815}, "sites": [["Mg", "2a", 0, 0, 0], ["Ga", "4d", 0, 0.5, 0.25], ["Ge", "2b", 0, 0, 0.5], ["N", "8i", 0.2319, 0.2319, 0.3742]], "relaxed_in": "r²SCAN", "starting_structure": "a calculated one from the Alexandria database", "slab": {"atoms": 40, "thickness_A": 20.3, "surface_cell": {"a": 4.57, "b": 5.47, "gamma": 114.7}}}, "values": {"mean_surface_energy_J_per_m2": null, "ionisation_energy_eV": null, "electron_affinity_eV": null}, "ground_state": {"method": "r²SCAN", "program": "dft", "energy_above_hull_meV_per_atom": 24, "magnetic_order": "none"}, "notes_on_the_results": {"notes": ["As cut, the slab has an electric field inside, from a polar cut or from charge that passes between its sides, and it wasn't relaxed. Another termination of this face needn't have one. Such a field tilts a slab's levels, and makes its energy depend on its thickness. So its figures are unreliable, and none is given as a value."], "on_the_method": {"known_error": "None applies, since it gives no value."}}, "run_times": {"this_property": ["The learned potential PET-OMat, first guess at the structure, which DFT may not use (8 atoms): 7 s on 4 vCPUs (Intel Xeon).", "The learned potential PET-OMat, screening and relaxations of candidate slabs, 3 runs (at most 128 atoms): from 48 s (1 face) to 9.0 min (13 faces) on 16 vCPUs (AMD EPYC), summing to 11 min.", "r²SCAN single point, 4 runs: from 8 s (8 atoms, 128 k-points) to 89 s (48 atoms, 16 k-points, cell with vacuum) on 4 vCPUs (Intel Xeon), summing to 3.2 min.", "r²SCAN relaxation in a fixed cell, 2 runs (9 k-points, cell with vacuum): 33 s (48 atoms, 4 steps) and 67 s (32 atoms, 5 steps) on 4 vCPUs.", "r²SCAN single point with band energies, 2 runs: 6 s (8 atoms, 5×5×5 k-mesh, bands at 1 k-point) and 2.5 min (48 atoms, 16 k-points, bands at 24 k-points, cell with vacuum) on 4 vCPUs (Intel Xeon).", "r²SCAN single point with band energies, 2 runs (cell with vacuum): 42 s (40 atoms, 25 k-points, bands at 28 k-points) and 90 s (80 atoms, 15 k-points, bands at 18 k-points) on 16 vCPUs (Intel Xeon).", "HSE06 single point with band energies (8 atoms, 5×5×5 k-mesh, bands at 1 k-point): 14 s on 16 vCPUs (AMD EPYC).", "r²SCAN single point, 11 runs: from 6 s (8 atoms, 120 k-points) to 2.4 min (8 atoms, 1,920 k-points) on 4 vCPUs, summing to 7.3 min.", "r²SCAN single point, 5 runs (cell with vacuum): from 28 s (48 atoms, 15 k-points) to 3.4 min (40 atoms, 120 k-points) on 16 vCPUs (Intel Xeon), summing to 6.9 min.", "HSE06 single point, 3 runs (cell with vacuum): from 15 s (24 atoms, 9 k-points) to 1.9 min (48 atoms, 6 k-points) on 16 vCPUs (Intel Xeon), summing to 3.7 min.", "r²SCAN relaxation in a fixed cell, 4 runs (cell with vacuum): from 17 s (24 atoms, 16 k-points, 4 steps) to 55 s (80 atoms, 8 k-points, 5 steps) on 16 vCPUs (Intel Xeon), summing to 2.2 min.", "r²SCAN single point with band energies (8 atoms, 75 k-points, bands at 1 k-point): 4 s on 4 vCPUs (Intel Xeon 6975P-C).", "Together these used 8.0 vCPU-hours.", "These runs were for 5 cuts of its faces together."]}}